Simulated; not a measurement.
{"material": "Pd₂Sn with Pt on 5 of 16 Pd sites and Pb on 2 of 8 Sn sites", "family": "alloyed compounds of solder joints and wire bonds", "design": {"compound": "Pd2Sn", "pad_additive": "Pt", "pad_percent": 30, "solder_additive": "Pb", "solder_percent": 30}, "formula": "Pd11Pt5Sn6Pb2", "started_from": "a structure of the plain compound from a list of calculated crystals, which a learned potential may have relaxed", "space_group_of_that_start": "Pnma", "method": "r²SCAN, at 0 K, with the cell and atoms relaxed and without spin–orbit coupling", "check_against_measurements": {"summary": "For plain compounds the change of volume passed its check against diffraction, where differences between two missed by 1.6 percentage points (root mean square, 106 crystals), or 2.1 for those of Fe and Co (19). So did an additive's effect on it in alloys without Fe or Co, missing by 0.8 in 10 series. The heat was compared with calorimetry on 52 crystals, and on 11 additions, whose effects it missed by 3.7 kJ for each mole of atoms, against a bar of 2.5, and the energy above rivals is unchecked.", "properties": {"change of volume": {"bar": "missed, with an error in an additive's effect of 1.01 percentage points in alloys with Fe or Co, the only ones that missed, against a bar of 1 and 1.7 for predicting no change", "least_change_taken_as_resolved": "2.2 percentage points"}, "heat of reaction": {"bar": "missed, with an error in a change of 11 kJ for each mole of atoms, against a bar of 8 and 27 for predicting no change", "least_change_taken_as_resolved": "11.1 kJ/mol of atoms"}}}, "warnings": "The compound is in the lowest of the ordered structures that were tried, which isn't always the one that is known, and it may form only when hot or under pressure. Most measured compounds of Cu, Ni, Fe and Co give out more heat than is calculated, so a positive heat needn't mean that one doesn't form. The rivals are the elements and a list of binary compounds, calculated in the same way, with no solid solutions or ternary compounds. Phonons aren't tested.", "volume_change_on_forming_from_the_solid_elements_percent": -10.69, "heat_of_formation_kJ_per_mole_of_atoms": -45.74, "energy_above_its_rivals_kJ_per_mole_of_atoms": 4.14, "rivals_lowest_mixture_by_shares_of_the_atoms": {"Pd3Sn": 0.611, "Pt3Sn": 0.056, "PtPb": 0.167, "PtSn": 0.167}, "largest_move_of_an_atom_on_relaxing_angstrom": 0.5, "largest_strain_of_the_cells_shape_percent": 6.3, "passes_the_test_of_stability": true, "test_of_stability": "On relaxing, no atom moves by over 0.6 Å and the cell's shape strains by at most 12%. The crystal also lies at most 5 kJ for each mole of atoms above its rivals, or, if the compound without additives already lies above its own rivals, at most 5 kJ more than that.", "volume_cubic_angstrom_per_atom": 17.427, "density_g_per_cm3": 12.994, "structure_before_relaxing": {"cell_angstrom": [[7.2177, 0.0, 0.0], [-1.882, 6.9681, 0.0], [-2.6679, -3.484, 8.2839]], "symbols": ["Pb", "Pb", "Sn", "Sn", "Pd", "Pd", "Pd", "Pd", "Pd", "Pd", "Pt", "Pt", "Sn", "Sn", "Sn", "Sn", "Pd", "Pd", "Pd", "Pd", "Pt", "Pt", "Pd", "Pt"], "fractional_positions": [[0.16781, 0.46571, 0.38352], [0.33219, 0.03429, 0.61648], [0.78429, 0.58219, 0.11648], [0.71571, 0.91781, 0.88352], [0.04908, 0.99501, 0.79409], [0.45092, 0.50499, 0.20591], [0.25499, 0.70092, 0.70591], [0.24501, 0.79908, 0.29409], [0.9322, 0.76244, 0.44464], [0.5678, 0.73756, 0.55536], [0.98756, 0.3178, 0.05536], [0.51244, 0.1822, 0.94464], [0.66781, 0.96571, 0.38352], [0.83219, 0.53429, 0.61648], [0.28429, 0.08219, 0.11648], [0.21571, 0.41781, 0.88352], [0.54908, 0.49501, 0.79409], [0.95092, 0.00499, 0.20591], [0.75499, 0.20092, 0.70591], [0.74501, 0.29908, 0.29409], [0.4322, 0.26244, 0.44464], [0.0678, 0.23756, 0.55536], [0.48756, 0.8178, 0.05536], [0.01244, 0.6822, 0.94464]]}, "structure_after_relaxing": {"cell_angstrom": [[7.6611, 0.077, 0.0823], [-1.9171, 6.654, -0.0011], [-2.7778, -3.3425, 8.1413]], "symbols": ["Pb", "Pb", "Sn", "Sn", "Pd", "Pd", "Pd", "Pd", "Pd", "Pd", "Pt", "Pt", "Sn", "Sn", "Sn", "Sn", "Pd", "Pd", "Pd", "Pd", "Pt", "Pt", "Pd", "Pt"], "fractional_positions": [[0.19428, 0.44609, 0.40795], [0.30869, 0.05555, 0.59275], [0.78928, 0.54123, 0.10251], [0.70895, 0.96084, 0.89846], [0.01142, 0.98477, 0.78722], [0.48706, 0.51512, 0.21174], [0.25265, 0.7142, 0.71881], [0.25044, 0.78747, 0.28257], [0.92336, 0.76833, 0.42797], [0.57858, 0.73023, 0.57267], [1.03665, 0.32718, 0.06981], [0.46289, 0.1736, 0.93173], [0.65283, 0.95283, 0.38793], [0.84893, 0.54582, 0.61287], [0.25527, 0.06611, 0.10533], [0.24008, 0.43296, 0.89199], [0.5644, 0.52846, 0.81143], [0.93404, -0.0258, 0.19111], [0.72576, 0.20317, 0.71351], [0.77428, 0.29519, 0.28437], [0.48515, 0.26151, 0.4237], [0.01619, 0.23595, 0.57246], [0.49221, 0.84126, 0.06532], [0.00661, 0.65793, 0.93578]]}, "additives_sites": "One ordered arrangement, the lowest that the learned potential PET-MAD found on relaxing candidates. It also gave the starting volume.", "run_times": ["search of arrangements with the learned potential PET-MAD (24 atoms): 99 s on 16 vCPUs (Intel Xeon).", "r²SCAN relaxation of the cell, 2 runs (24 atoms): 1,460 to 2,119 s each on 16 vCPUs (Intel Xeon).", "r²SCAN bands in the DFT code (24 atoms): 293 s on 16 vCPUs (Intel Xeon)."]}